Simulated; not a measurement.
{"formula": "NbPd6Ga", "space_group": "P4/mmm", "property": "orbital make-up of the electronic states", "method": {"name": "r²SCAN, with Löwdin's projections of the states", "program": "our DFT code", "known_error": "In our tests on 61 crystals, our DFT code and VASP agreed within 0.05 eV on a centre and 1 point on a share nine times in ten, but another choice of orbitals often changes a share by 10 to 60% of itself, and typically moves a centre by 0.1 eV, or by 0.3 for an early metal's d and 0.7 for a metal's p."}, "notes": ["Our DFT code projects the states on free atoms' orbitals, made orthogonal by Löwdin's method, and our own script averages over energy, so counts and shares are approximate.", "A shell's centre is the mean energy of the middle 80% of its filled states, over all its element's atoms, and its marks are the means around their 10% and 90% points. Its count includes its share of the bonds, so a formally empty shell has one too.", "Energies are from the Fermi level, and states are counted down to −12 eV, or −17 for Nb 4d, Ga 4s and Ga 4p. A shell may have gaps between its marks, so its centre is a mean and needn't be a level. Weight in a distant band can pull a mark far out, and the centre too.", "Densities of states are of both spins, and are converged to about 5%, except beside narrow peaks and in dips. Those at the Fermi level are averaged over about 0.1 eV, so beside a steep edge they take in its tail.", "The rest of the states lies in shells that aren't named, such as most elements' outer s, or in no orbital, as between the atoms. Most metals' empty p shells aren't projected on, so their neighbours' counts and shares take in part of that weight."], "structure": {"cell": {"a": 3.914, "c": 7.813}, "sites": [["Nb", "1a", 0, 0, 0], ["Pd", "1c", 0.5, 0.5, 0], ["Pd", "1d", 0.5, 0.5, 0.5], ["Pd", "4i", 0, 0.5, 0.2476], ["Ga", "1b", 0, 0, 0.5]], "relaxed_in": "r²SCAN", "starting_structure": "a calculated one from the Alexandria database"}, "values": {"filled_shells": {"Nb 4d": {"electrons_per_atom": 3.9, "centre_eV": -3.63, "lower_mark_eV": -5.8, "upper_mark_eV": -1.0}, "Pd 4d": {"electrons_per_atom": 9.2, "centre_eV": -3.46, "lower_mark_eV": -5.5, "upper_mark_eV": -1.5}, "Ga 4s": {"electrons_per_atom": 1.3, "centre_eV": -6.71, "lower_mark_eV": -8.8, "upper_mark_eV": -1.5}, "Ga 4p": {"electrons_per_atom": 2.0, "centre_eV": -4.18, "lower_mark_eV": -6.2, "upper_mark_eV": -1.2}}, "states_at_the_fermi_level_per_eV_per_atom": 0.2, "mean_states_per_eV_per_atom_in_ranges_from_the_fermi_level": {"−1.5 to 0 eV": 0.6, "−0.3 to 0 eV": 0.17, "0 to 0.3 eV": 0.35, "0 to 1.5 eV": 0.77}, "shares_at_the_fermi_level_percent": {"Pd 4d": 33, "Nb 4d": 30, "Ga 4p": 21, "Ga 4s": 1, "the rest": 15}, "states_at_the_fermi_level_per_eV_per_atom_of_its_element": {"Nb 4d": 0.47, "Pd 4d": 0.086, "Ga 4s": 0.019, "Ga 4p": 0.33}}, "ground_state": {"method": "r²SCAN", "program": "our DFT code", "energy_above_hull_meV_per_atom": 0, "magnetic_order": "none"}, "notes_on_the_results": {"notes": ["Within 1.5 eV of the Fermi level the density of states, per eV and atom and averaged over about 0.1 eV, is highest (1.21) at +1.05 eV. It stays above half of that from +0.28 to +1.33 eV. Within 1.5 eV of the Fermi level it is lowest (0.16) at −0.30 eV."]}, "run_times": {"this_property": ["Our DFT code, r²SCAN single point with density of states (8 atoms, 405 k-points, 2,601-point k-mesh for the density of states): 14 s on 16 vCPUs (AMD EPYC)."]}}